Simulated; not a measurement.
{"material": "amorphous As₁₀Se₆₀S₃₀", "nominal_atomic_percent": {"As": 10.0, "S": 30.0, "Se": 60.0}, "how_its_cells_were_made": "A learned potential (a NEP) cooled 6 melts of about 100 atoms (starting temperature 1200 K) at 0.7 K/ps, under 0.3 GPa, and another, PET-MAD, annealed them. VASP, in r²SCAN+rVV10 without spin, then relaxed each glass's atoms and volume at 0 K. The melts were cooled under a load, which was chosen to bring six trial glasses near their measured densities. So fast a quench leaves more disorder than a real glass has, and the composition may really crystallise or unmix.", "cell": "Number 5 of 6. One cell's values scatter about the glass's.", "atoms_in_the_cell": {"As": 10, "S": 30, "Se": 60}, "structure": {"method": "A learned potential's quench, last relaxed in r²SCAN+rVV10 by our DFT code.", "cubic_cell_side_angstrom": 14.433, "positions_angstrom": {"As": [[8.92, 11.58, 12.86], [9.34, 13.05, 3.0], [13.14, 13.04, 5.65], [14.13, 2.75, 6.11], [0.71, 0.51, 10.57], [2.5, 11.68, 3.53], [12.44, 13.78, 0.99], [13.03, 2.47, 12.37], [1.64, 4.35, 13.79], [1.86, 9.24, 5.62]], "S": [[6.52, 3.19, 7.71], [0.66, 10.48, 4.15], [7.61, 4.72, 6.82], [2.88, 10.64, 1.48], [10.27, 4.59, 9.02], [12.25, 4.35, 9.6], [11.96, 0.84, 2.6], [9.06, 8.34, 4.94], [4.58, 5.77, 8.5], [0.69, 1.9, 8.73], [11.99, 1.93, 6.21], [3.08, 5.8, 12.76], [6.41, 4.8, 13.48], [6.17, 9.62, 1.15], [3.0, 0.14, 10.61], [13.86, 7.17, 2.86], [5.72, 13.02, 6.24], [10.4, 4.44, 2.43], [3.69, 1.93, 9.89], [7.14, 10.29, 12.21], [14.42, 7.18, 10.1], [12.32, 2.36, 10.17], [7.41, 11.49, 8.68], [1.15, 13.18, 0.2], [11.22, 13.7, 11.56], [0.06, 13.36, 1.93], [7.02, 1.09, 10.15], [10.13, 10.01, 4.4], [7.67, 12.68, 1.5], [1.44, 0.69, 14.0]], "Se": [[14.35, 12.75, 9.92], [10.21, 11.37, 6.15], [1.22, 3.87, 2.99], [11.6, 4.22, 13.14], [12.54, 8.3, 1.45], [0.63, 3.63, 11.71], [2.79, 8.51, 1.87], [7.92, 1.46, 13.6], [3.89, 10.43, 5.05], [9.72, 12.31, 10.68], [0.97, 0.92, 5.05], [13.4, 7.66, 4.94], [8.64, 3.87, 3.37], [10.21, 7.35, 6.54], [13.07, 12.54, 11.88], [5.03, 7.81, 1.09], [0.14, 6.16, 14.26], [2.75, 1.84, 7.88], [2.97, 8.87, 10.73], [4.52, 13.38, 7.99], [7.18, 5.81, 3.12], [3.54, 1.29, 2.19], [10.49, 9.75, 13.23], [6.7, 0.09, 12.16], [2.21, 5.85, 3.78], [9.13, 1.56, 10.13], [5.65, 0.76, 2.94], [5.66, 10.84, 13.76], [13.53, 3.72, 3.95], [5.31, 4.47, 3.0], [14.4, 9.65, 12.82], [11.56, 9.47, 9.75], [5.84, 7.1, 9.75], [1.0, 5.76, 8.82], [0.99, 13.39, 6.41], [3.58, 1.16, 14.21], [7.42, 7.91, 8.23], [4.07, 5.05, 4.94], [5.68, 12.12, 9.81], [12.43, 11.11, 6.92], [1.07, 10.37, 7.69], [4.77, 4.6, 12.01], [11.77, 5.98, 5.46], [9.31, 3.74, 5.87], [10.09, 8.46, 11.34], [5.81, 2.03, 5.98], [12.64, 7.69, 8.75], [11.1, 11.9, 1.8], [6.46, 2.95, 0.25], [3.02, 10.53, 9.04], [9.81, 0.87, 2.2], [5.94, 12.82, 2.84], [9.08, 3.9, 10.71], [13.8, 10.11, 0.6], [12.05, 0.01, 7.29], [13.02, 4.53, 0.55], [2.82, 6.78, 7.64], [2.4, 9.88, 12.72], [7.29, 0.2, 6.11], [6.68, 9.92, 7.29]]}}, "density": {"method": "The volume that VASP's r²SCAN+rVV10 gave after the learned potential's quench.", "known_error": "It was about 4% under the measured density in 32 chalcogenide glasses and films.", "g_per_cm3": 3.56}, "thermal_conductivity": {"method": "Calculated by the harmonic theory of Allen and Feldman, in r²SCAN+rVV10 without spin, by our plane-wave PAW DFT code. That relaxed the cell's atoms again at its volume, to 0.003 eV/Å, and found its force constants by perturbation theory, at 300 eV and Γ. They were interpolated to 4×4×4 wavevectors, with the long-ranged forces of the Born charges. A mode's diffusivity sums its couplings to the others by the heat flux, and we gave that sum's delta function a Gaussian's standard deviation of 0.41 meV, which is four spacings of the lower half of the modes. The modes have Bose–Einstein statistics, and the structure is frozen at every temperature. Anharmonicity, the long free paths of sound waves, any electrons' heat and a film's interfaces are left out.", "known_error": "It usually reads low, and it failed its check on changes. For about 35 chalcogenide glasses and films at room temperature, it gave a median of about 0.75 of the measured value, and 0.6 to 1.15 for eight in ten. Most bulk selenides read about 0.7, as did Ge₂Sb₂Te₅, the best-measured film, while one laboratory's films and two Te-rich glasses mostly read high. It followed the changes among bulk Ge–Ga–Se glasses, but among like tellurides it did worse than assuming none. Other temperatures are unchecked, and many such glasses soften or crystallise below 600 K.", "at_300_k_w_per_m_k": 0.128, "along_x_y_and_z_at_300_k_w_per_m_k": [0.16, 0.11, 0.115], "by_temperature_w_per_m_k": {"100 K": 0.12, "150 K": 0.125, "200 K": 0.127, "250 K": 0.128, "300 K": 0.128, "400 K": 0.129, "500 K": 0.129, "600 K": 0.129}}, "dielectric_response": {"method": "Perturbation theory in r²SCAN+rVV10 by our DFT code, on one shifted k-point, with the ions' part from the harmonic modes at Γ. One soft mode can dominate that part in a cell.", "known_error": "These weren't checked against measurements, and defect levels in a quenched cell's gap can inflate them. In 99 chalcogenide cells the electronic constant was a median 6% above that of a method in VASP, and the static one 9%.", "electronic_dielectric_constant": 6.39, "static_dielectric_constant": 7.46, "mean_born_charges_e": {"As": 1.54, "S": -0.42, "Se": -0.05}}, "run_times": ["r²SCAN+rVV10 relaxation, perturbation theory with a field and Allen–Feldman sums in our DFT code (100 atoms): 846 s on 16 vCPUs (AMD EPYC)."]}